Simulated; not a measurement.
{"formula": "CaPu2I6", "space_group": "C2/m", "property": "Bader charges", "method": {"name": "r²SCAN+rVV10, with Bader's analysis of the density", "program": "our DFT code", "known_error": "In our tests on over 100 crystals, our DFT code's and VASP's mean charges of an element differed by 0.01 e in the median, and by about 0.3 e at most, in perchlorates, where our DFT code's match a calculation with all the electrons."}, "notes": ["A Bader charge is not an oxidation state: in a salt it's usually smaller, and in an alloy it also counts how the atoms share the space.", "Our own script averages the atoms' charges, and gives any maximum of the density on a bond between two like atoms of a non-metal or metalloid to those atoms.", "Electrons between the atoms, as in an electride, count as an atom's unless the density has a maximum there.", "The values leave out spin–orbit coupling.", "The remaining notes are on the crystal's structure and ground state.", "A partly filled 5f shell has several states in r²SCAN, and a calculation can end in one that is up to 0.1 eV per atom above the lowest, with another gap and another ranking of the magnetic orders. In our tests, r²SCAN's volumes for metals with moments on plutonium ran from 6% too small to 10% too large. In our tests, r²SCAN put plutonium's dihalides, Pu₂Cl₅ and Pu₂Br₅ 50 to 150 meV per atom below mixtures of the metal and the trihalide. That is doubtful, since a study of the phase diagram of Pu and PuCl₃ found no lower chloride (Los Alamos report LADC-5728).", "The ground state's moments on plutonium are the spins alone, without the orbital moments that spin–orbit coupling brings. The real moments on plutonium, and their order, may be quite different, and in many such metals they vanish.", "DFT can miss strong correlation in the 5f bands of plutonium, so the real states at the Fermi level may be quite different.", "Without a U, r²SCAN+rVV10 can turn an insulating oxide or halide with moments into a metal.", "r²SCAN+rVV10 can give a metal moments that are too large, or that the real one lacks, and can choose the wrong order."], "caution": "The crystal's structure or ground state is in some doubt; see the notes after the results.", "structure": {"cell": {"a": 16.273, "b": 4.402, "c": 10.472, "beta": 103.12}, "sites": [["Ca", "2a", 0, 0, 0], ["Pu", "4i", 0.3313, 0, 0.662], ["I", "4i", 0.0227, 0, 0.3051], ["I", "4i", 0.3122, 0, 0.3531], ["I", "4i", 0.3608, 0, 0.9766]], "relaxed_in": "r²SCAN+rVV10", "starting_structure": "a calculated one from the Alexandria database"}, "values": {"mean_charges_e": {"Ca": 1.5, "Pu": 1.42, "I": -0.72}, "mean_basin_volumes_Å3": {"Ca": 14.5, "Pu": 25.0, "I": 49.9}}, "ground_state": {"method": "r²SCAN+rVV10", "program": "our DFT code", "energy_above_hull_meV_per_atom": 33, "magnetic_order": "ferrimagnetic", "kind_of_order_is_decided_in_this_method": false}, "notes_on_the_results": {"notes": ["The remaining notes are on the crystal's structure and ground state.", "Its opposed Pu moments are equal, as in an antiferromagnet, and it counts as ferrimagnetic only because the cell that was calculated lacks the symmetry that relates their sites in the structure that is given.", "In its magnetic order, a distortion shifts atoms by up to 0.02 Å, which is averaged out in the structure that is given.", "Spin–orbit coupling takes the ground state's density of states at the Fermi level from 0.21 to 0.56 per eV per atom. So large a change may come from a sharp peak, and is then unreliable."]}, "run_times": {"this_property": ["Our DFT code, r²SCAN+rVV10 single point with Bader charges (18 atoms, 135 k-points, spin-polarised): 7.4 min on 32 vCPUs (AMD EPYC)."]}}